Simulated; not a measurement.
{"formula": "Mg3N2", "space_group": "Ia-3", "property": "barrier to an ion's migration", "of": {"ion": "N", "charge": -3, "mechanism": "vacancy", "path": "the easiest"}, "method": {"name": "HSE06 in a supercell, on paths from nudged elastic bands in the learned potential PET-MAD", "program": "The DFT code, with UPET 0.3.1 and ASE 3.30 for the paths", "known_error": "In our tests on 21 barriers of charged defects in insulators, nearly all of them vacancies, HSE06 missed the measured one by 0.16 eV on average and was too low in 17, where r²SCAN missed by 0.13 eV; none of those had a charge of over 2, for which supercells err more."}, "notes": ["The barrier is the least energy, above the lowest form of one isolated vacancy, at which the hops that were found join into an endless path. The energy to make the vacancy, its binding to other defects, and zero-point motion are left out.", "The potential's own figures come from structures that the learned potential PET-MAD relaxed and DFT didn't. The potential was trained on r²SCAN, and has no notion of charge.", "HSE06 samples the supercell's whole zone with one special k-point.", "An element's sites are numbered in the order in which the structure lists them.", "The search follows a limited number of forms and hops, and can miss a lower path.", "Fixed settings of the search for hops, unless a run says otherwise: BFGS relaxes the defect's forms to 0.015 eV/Å or for 150 steps, whichever comes first. Each hop is first relaxed halfway along, in up to 5 of the roomiest ways past the atoms in between. Only hops that may bear on a barrier, and a few more, get a band, by one of those ways. Another way gets one only if its middle lies below that band's top, so a lower way can be missed. A band starts with 5 to 9 images between its ends, and has springs of 1 eV/Å² and the improved tangent. FIRE moves it to 0.3 eV/Å or for 25 steps, and then, with its top image climbing and looser limits for the others, to 0.04 eV/Å or for 80 steps. A band that passes a resting place is split there. A top image that hasn't settled is then moved on its own, by BFGS. A hop is given up if its ends relax to other places, if over 0.12 eV/Å is left on its top image, or if an atom jumps over 2.2 Å between images. In a larger cell BFGS relaxes each form and saddle to 0.01 eV/Å or for 110 steps, with a saddle kept from moving along its band. Any band still running 120 minutes into the search is stopped, and so is any relaxation at 180 minutes.", "Fixed settings of DFT's correction of a hop: it takes up to 10 quasi-Newton steps, which start from the potential's force constants and move no atom over 0.2 Å. They end once the next is predicted to change the energy by under 0.02 eV, or 0.06 after the last that is allowed, and that change is added. A saddle whose first forces reach 0.15 eV/Å (rms) is also tested by a step off it, if any step is left. HSE06 takes its own such steps after the semilocal functional's, from that one's geometry and force constants wherever it has settled the cell.", "The remaining notes are on the crystal's structure and ground state.", "The gap in r²SCAN is typically 20 to 30% too narrow, by our tests."], "caution": "Some of these results are doubtful; see the notes after them.", "structure": {"cell": {"a": 9.932}, "sites": [["Mg", "48e", 0.0978, 0.139, 0.6323], ["N", "8a", 0, 0, 0], ["N", "24d", 0.2808, 0, 0.25]], "relaxed_in": "r²SCAN", "starting_structure": "a calculated one from the Materials Project"}, "values": {"barrier_eV": 2.29, "path_crosses_the_crystal": "in all three directions", "hops_calculated_in_DFT": [{"between": "N1 and N2", "length_Å": 3.73, "saddle_above_the_lowest_form_eV": 2.29}, {"between": "N2 and N2", "length_Å": 3.75, "saddle_above_the_lowest_form_eV": 2.44}, {"between": "N1 and N2", "length_Å": 3.3, "saddle_above_the_lowest_form_eV": 2.89}, {"between": "N2 and N2", "length_Å": 3.32, "saddle_above_the_lowest_form_eV": 3.09}], "energy_above_the_lowest_form_eV": {"N1": 0.0, "N2": 0.46}, "neighbours_of_the_moving_ion": {"at_the_limiting_saddle": "3 Mg at 1.94 to 2.08 Å", "nearest_other_atom_there": "Mg at 2.45 Å", "nearest_Mg_there_had_they_not_moved": "1.67 to 2.19 Å", "nearest_Mg_when_it_is_on_its_lattice_site": "6 at 2.08 to 2.17 Å"}, "by_the_learned_potential_alone": {"barrier_without_size_correction_eV": 3.65, "energies_along_the_limiting_hop_without_size_correction_eV": [0.02, 0.88, 2.4, 3.33, 3.65, 3.27, 2.37, 0.83, 0.0], "limiting_hop_bows_by_Å": 0.8}}, "ground_state": {"method": "r²SCAN", "program": "dft", "energy_above_hull_meV_per_atom": 0, "magnetic_order": "none"}, "notes_on_the_results": {"notes": ["The supercell has 80 atoms and repeats every 9.9 Å, with the crystal's lattice held. The vacancy is made by removing N³⁻, against a uniform background charge, so no polaron goes with it. A real vacancy may take a lower charge than that. The lattice is r²SCAN's, and HSE06's own could give another barrier. The potential has no notion of charge, so its own energies may be those of another charge.", "As the potential relaxes it in this supercell, without DFT, the vacancy is lowest at N2. It is 0.02 eV higher at N1.", "The barrier isn't corrected for the strain between the defect and its periodic copies, which is often worth 0.1 eV. The potential's correction, from a cell of 320 atoms (17.2 Å), wasn't applied, since the potential misses HSE06's energy for a form or saddle here by over 0.2 eV. By a sum over point charges, the charge's interaction with its copies makes the barrier too high by about 1.5 eV divided by the static permittivity, which wasn't calculated.", "For comparison, r²SCAN by the DFT code puts the limiting saddle 2.30 eV above the same form of the vacancy, in the same supercell, where HSE06 has 2.29.", "On the vacancy and the saddle as r²SCAN had relaxed them, HSE06 found forces of 0.05 and 0.05 eV/Å (rms), for which the change from relaxing, under 0.02 eV, was only estimated.", "The saddle that limits the potential's easiest path in the larger cell lies there at 3.36 eV, against 3.65 eV in the supercell, so the cell's size may matter more than usual. The potential's own barrier is rough, as any over 3 eV is, since a potential learns few cells that are so squeezed.", "In the supercell the potential has 3.65 eV for the saddle that limits its own easiest path, and on the same structures, with no atom moved, a second potential, PET-OMat, has 3.30 eV."]}, "run_times": {"this_property": ["HSE06 single point, 7 runs: from 15 s (40 atoms, 2×2×2 k-mesh) to 51 s (79 atoms, 1 k-point, charged cell) on 16 vCPUs (AMD EPYC), summing to 4.4 min.", "r²SCAN single point, 37 runs: from 9 s (40 atoms, 2×2×2 k-mesh) to 26 s (79 atoms, 1 k-point, charged cell) on 4 vCPUs (AMD EPYC), summing to 12 min.", "The learned potential PET-MAD, relaxations and nudged elastic bands for a vacancy's hops, then single points of the smaller cell in PET-OMat (79 atoms, at least 4 paths, minima and saddles relaxed again with 319 atoms): 3.9 min on 16 vCPUs (AMD EPYC).", "The learned potential PET-MAD, finite-difference Hessian to precondition DFT's steps, 6 runs (79 atoms): 54 s to 1.7 min each on 4 vCPUs, summing to 6.7 min.", "Together these used 3.5 vCPU-hours."]}}